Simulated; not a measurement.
{"formula": "CrAsSe3", "space_group": "Pnma", "property": "band gap", "method": {"name": "HSE06, without phonons or spin–orbit coupling", "program": "dft", "known_error": "In our tests on 44 magnetic insulators of 3d metals, HSE06 missed the measured gap, mostly an edge of absorption, by 0.7 eV on average, and was usually too wide."}, "notes": ["HSE06 can open a false gap in a magnetic chalcogenide, pnictide or intermetallic compound of V, Cr, Fe, Co or Ni that is really a metal, or make a real gap far too wide: in one of our tests three times the measured one.", "The remaining notes are on the crystal's structure and ground state.", "r²SCAN+rVV10 can choose the wrong magnetic order, or give one to a crystal that really has none."], "values": {"band_gap_eV": 1.07, "gap_type": "direct", "valence_top_at": "Γ", "conduction_bottom_at": "Γ", "least_direct_gap_eV": 1.07}, "structure": {"cell": {"a": 9.336, "b": 3.676, "c": 13.117}, "sites": [["Cr", "4c", 0.1547, 0.25, 0.0419], ["As", "4c", 0.0491, 0.25, 0.6464], ["Se", "4c", -0.0019, 0.25, 0.8883], ["Se", "4c", 0.1705, 0.25, 0.4797], ["Se", "4c", 0.293, 0.25, 0.2089]], "relaxed_in": "r²SCAN+rVV10", "starting_structure": "a calculated one from the Alexandria database"}, "ground_state": {"method": "r²SCAN+rVV10", "program": "dft", "energy_above_hull_meV_per_atom": 0, "band_gap_eV": 0.58, "magnetic_order": "ferromagnetic"}, "notes_on_the_results": {"notes": ["Both edges belong to the majority spin."]}, "run_times": {"this_property": ["HSE06 single point with band energies, 2 runs (20 atoms, 24 k-points, bands at 5 k-points, spin-polarised): 70 to 95 s each on 32 vCPUs (AMD EPYC).", "PBEsol+U single point, 6 runs (20 atoms, 6 k-points, spin-polarised): 11 to 14 s each on 4 vCPUs (AMD EPYC), summing to 74 s.", "PBEsol+U search for the lowest filling of the orbitals (20 atoms, 6 k-points, spin-polarised, light settings): 33 s on 4 vCPUs (AMD EPYC).", "Together these used 95 vCPU-minutes."]}}